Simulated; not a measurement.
{"series": "Co(CH2CHCH)(CO)3* → Co(CO)3* + CH2CHCH*, on the clean faces of conductors", "what_changes": "the face", "about": "These values are gathered from the members' own records, and the series may have further members that aren't given here. A pair of members is compared in the methods that have both. The methods disagree on it if two put it in opposite orders, each by more than any stated margin, and it's otherwise too close to tell if one is within that margin. Signs are counted likewise. A percentage is null where the mean size is within the margin. Agreement between methods doesn't show that they're right.", "quantities": [{"quantity": "the reaction's energy, in eV", "methods_and_checks": ["Plane-wave PAW DFT. rev-vdW-DF2 made the structures and vibrations, from starts that learned potentials proposed, and r²SCAN+rVV10, optB88-vdW and RPBE are single points on those structures. optB88-vdW is close kin to rev-vdW-DF2, so their agreement shows little, and RPBE has no dispersion, so it binds large fragments too weakly. A star marks what is adsorbed. Each fragment is alone in its cell on a clean face, where a film that grows is crowded and rough. Energies are electronic, with no zero-point energy unless they say so. Against 9 binding energies of H, O and small molecules on Ru, Rh and Ir, derived from measurements, the mean absolute error was 0.33 eV (29% of the mean size) in rev-vdW-DF2, 0.49 (43%) in r²SCAN+rVV10, 0.33 (29%) in optB88-vdW and 0.29 (25%) in RPBE. In rev-vdW-DF2, all of them were too strong. RPBE's error is mostly that of NH₃ and two alkanes, which it binds too weakly or not at all. In rev-vdW-DF2, 7 differences between them of over 0.2 eV (0.61 on average) were 25% off, and 100% had the right sign. So rev-vdW-DF2 missed our pass mark (0.2 eV and 25%, with differences under 50% off and 85% right in sign). Trends between faces are barely tested. No measured case had a halogen, a precursor or a large ligand, or was on Mo or a compound. In all 26 whole reactions that were checked against tabulated enthalpies (of metal halides, carbonyls and RuO₄), all four methods put the way from the gaseous precursor to the film too far uphill, by a mean 1.6 to 1.9 eV a molecule (47% to 57% of the mean size). Their spread doesn't show this error, and how it's shared among the steps is unknown."], "members": [{"member": "Co(0001)", "note": "Co(CH2CHCH)(CO)3* changes the cell's moment by -2.9 μB in rev-vdW-DF2, but by +0.7 in r²SCAN+rVV10, so their magnetic states may differ. Co(CO)3* has a ligand that touches its Co only by another atom than the usual C, which is 2.59 Å away. Co(CO)3* has a ligand that touches its Co only by another atom than the usual C, which is 2.38 Å away.", "rev-vdW-DF2": -0.14, "r²SCAN+rVV10": -0.29, "optB88-vdW": -0.14, "RPBE": -0.16}, {"member": "CoAl(110)", "note": "Co(CH2CHCH)(CO)3* has a moment, but r²SCAN+rVV10 would make the whole slab a magnet. So that method ran without spin, and its energy includes rev-vdW-DF2's change with spin, of -0.05 eV. Co(CH2CHCH)(CO)3* had the program's warning on its electronic state: unconfirmed state.", "rev-vdW-DF2": -0.07, "r²SCAN+rVV10": -0.06, "optB88-vdW": -0.04, "RPBE": -0.04}, {"member": "CoSi(100)", "rev-vdW-DF2": -0.88, "r²SCAN+rVV10": -0.92, "optB88-vdW": -0.93, "RPBE": -1.15}, {"member": "CoSi₂(110)", "rev-vdW-DF2": -1.26, "r²SCAN+rVV10": -1.25, "optB88-vdW": -1.29, "RPBE": -1.53}, {"member": "CoSi₂(111)", "rev-vdW-DF2": -0.46, "r²SCAN+rVV10": -0.26, "optB88-vdW": -0.57, "RPBE": -0.68}], "agreement": {"margin": 0.05, "all methods but RPBE": {"on_each_member's_sign": {"agree": 4, "disagree": 0, "too_close_to_tell": 1}, "on_each_pair's_order": {"agree": 9, "disagree": 0, "too_close_to_tell": 1}}, "all methods": {"on_each_member's_sign": {"agree": 4, "disagree": 0, "too_close_to_tell": 1}, "on_each_pair's_order": {"agree": 9, "disagree": 0, "too_close_to_tell": 1}}, "r²SCAN+rVV10 against rev-vdW-DF2": {"on_each_member's_sign": {"agree": 5, "disagree": 0}, "on_each_pair's_order": {"agree": 9, "disagree": 0, "too_close_to_tell": 1}, "mean_difference": 0.006, "mean_absolute_difference_as_percent_of_the_mean_size": 14.6, "mean_absolute_difference_in_changes_between_members_as_percent_of_their_mean_size": 24.0}, "optB88-vdW against rev-vdW-DF2": {"on_each_member's_sign": {"agree": 4, "disagree": 0, "too_close_to_tell": 1}, "on_each_pair's_order": {"agree": 10, "disagree": 0}, "mean_difference": -0.032, "mean_absolute_difference_as_percent_of_the_mean_size": 7.8, "mean_absolute_difference_in_changes_between_members_as_percent_of_their_mean_size": 10.6}, "RPBE against rev-vdW-DF2": {"on_each_member's_sign": {"agree": 4, "disagree": 0, "too_close_to_tell": 1}, "on_each_pair's_order": {"agree": 10, "disagree": 0}, "mean_difference": -0.15, "mean_absolute_difference_as_percent_of_the_mean_size": 28.8, "mean_absolute_difference_in_changes_between_members_as_percent_of_their_mean_size": 27.2}}}, {"quantity": "the barrier, as the rise from the reactants to the highest of them, the top and the products, in eV", "methods_and_checks": ["Plane-wave PAW DFT. rev-vdW-DF2 made the structures and vibrations, from starts that learned potentials proposed, and r²SCAN+rVV10, optB88-vdW and RPBE are single points on those structures. optB88-vdW is close kin to rev-vdW-DF2, so their agreement shows little, and RPBE has no dispersion, so it binds large fragments too weakly. A star marks what is adsorbed. Each fragment is alone in its cell on a clean face, where a film that grows is crowded and rough. Energies are electronic, with no zero-point energy unless they say so. Against 15 barriers of small molecules on Ru, Rh, Ir and NiAl, derived from measurements (three are those of functionals that match molecular beams, one of them RPBE), the mean absolute error was 0.41 eV (46% of the mean size) in rev-vdW-DF2, 0.50 (55%) in r²SCAN+rVV10, 0.35 (39%) in optB88-vdW and 0.16 (18%) in RPBE. On average rev-vdW-DF2 put the 7 from the gas 0.56 eV (77%) too low, the 5 splittings on the surface 0.29 eV (31%) too low and the 3 recombinations 0.28 eV (22%) too high. In rev-vdW-DF2, 29 differences between them of over 0.2 eV (0.87 on average) were 58% off, and 86% had the right sign. So rev-vdW-DF2 missed our pass mark (0.2 eV and 25%, with differences under 50% off and 85% right in sign). RPBE met it. Trends between faces are barely tested. No measured case had a halogen, a precursor or a large ligand, or was on Mo or a silicide. In all 26 whole reactions that were checked against tabulated enthalpies (of metal halides, carbonyls and RuO₄), all four methods put the way from the gaseous precursor to the film too far uphill, by a mean 1.6 to 1.9 eV a molecule (47% to 57% of the mean size). Their spread doesn't show this error, and how it's shared among the steps is unknown."]}]}